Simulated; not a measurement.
{"formula": "Ba2SrCaTe4", "space_group": "P2/m", "property": "quasiparticle band gap", "method": {"name": "G₀W₀ from r²SCAN, without phonons or spin–orbit coupling, but for the values that name the coupling", "program": "dft", "known_error": "In our tests on 16 semiconductors with heavy atoms, none an oxide, G₀W₀ from r²SCAN missed the measured band gap by 0.2 eV on average without spin–orbit coupling, and by 0.13 with it."}, "notes": ["For the gap with spin–orbit coupling, each band edge is moved as the coupling moves it in r²SCAN.", "Excitons absorb light below this gap: by some tens of meV in a covalent semiconductor, by up to several tenths of an eV in an oxide, and by 1 to 4 eV where molecular ions or separate groups, such as NO₂⁻ or VO₄³⁻, hold them.", "The DFT code gives the quasiparticle levels, and our own scripts extrapolate them in plane waves and k-points and interpolate them onto a denser mesh of k-points.", "Coordinates of k are in the reciprocal axes of the conventional cell."], "caution": "Some of these results are doubtful; see the notes after them.", "values": {"band_gap_eV": 2.97, "gap_type": "indirect, but nearly direct", "valence_top_at": "Γ", "conduction_bottom_at": "zone-boundary point k = (0.5, 0.5, −0.5)", "least_direct_gap_eV": 2.99, "least_direct_gap_at": "Γ", "numerical_error_eV": 0.06, "quasiparticle_weight_at_valence_top": 0.79, "quasiparticle_weight_at_conduction_bottom": 0.81, "gap_between_the_same_states_in_r²SCAN_eV": 1.89, "gap_between_the_same_states_with_bare_exchange_eV": 7.4, "band_gap_with_spin_orbit_eV": 2.72, "least_direct_gap_with_spin_orbit_eV": 2.74}, "structure": {"cell": {"a": 8.278, "b": 4.78, "c": 8.295, "beta": 109.43}, "sites": [["Ba", "1a", 0, 0, 0], ["Ba", "1e", 0.5, 0.5, 0], ["Sr", "1f", 0, 0.5, 0.5], ["Ca", "1g", 0.5, 0, 0.5], ["Te", "2m", 0.2498, 0, 0.7326], ["Te", "2n", 0.2625, 0.5, 0.2711]], "relaxed_in": "r²SCAN+rVV10", "starting_structure": "a calculated one from the Alexandria database"}, "ground_state": {"method": "r²SCAN+rVV10", "program": "dft", "energy_above_hull_meV_per_atom": 21, "band_gap_eV": 1.84, "band_gap_with_spin_orbit_eV": 1.58, "magnetic_order": "none"}, "notes_on_the_results": {"notes": ["G₀W₀ starts from r²SCAN without rVV10, whose gap on this structure is 1.89 eV.", "Other k-points, in another valley or along a flat band, lie so near an edge in energy that whether the gap is direct is too close to tell. Taken at face value, the conduction band is 0.02 eV higher at Γ than at the zone-boundary point k = (0.5, 0.5, −0.5).", "On 48 k-points, with the screening and the empty bands cut off at 100 eV, G₀W₀'s gap is an unconverged 2.77 eV. Extrapolating the mesh, from 16 and 48 points, changes that by +0.01 eV. Extrapolating the basis, by runs with harder PAW files and cutoffs of up to 260 eV on a coarser mesh, and by a remainder that is fitted to higher cutoffs in small cells, changes it by +0.19 eV. The numerical error is about ±0.06 eV, mostly from the basis."]}, "run_times": {"this_property": ["G₀W₀@r²SCAN quasiparticle energies with their ground state, 5 runs (8 atoms): from 22 s (2 k-points, 755 bands, 100 eV screening cutoff) to 2.1 min (16 k-points, 755 bands, 100 eV screening cutoff) on 4 vCPUs (Intel Xeon), summing to 5.6 min.", "G₀W₀@r²SCAN quasiparticle energies with their ground state (8 atoms, 2 k-points, 2,998 bands, 260 eV screening cutoff): 76 s on 16 vCPUs (Intel Xeon).", "G₀W₀@r²SCAN quasiparticle energies with their ground state (8 atoms, 48 k-points, 755 bands, 100 eV screening cutoff): 31 s on 60 vCPUs (Intel Xeon).", "r²SCAN+rVV10 single point with band energies, 2 runs (8 atoms, 32 k-points): 12 s (bands at 2 k-points) and 14 s (bands at 14 k-points) on 4 vCPUs (Intel Xeon).", "r²SCAN single point, 2 runs (8 atoms): 7 s (32 k-points) and 13 s (120 k-points) on 4 vCPUs (AMD EPYC).", "r²SCAN single point with band energies (8 atoms, 32 k-points, bands at 88 k-points): 12 s on 16 vCPUs (AMD EPYC).", "r²SCAN single point with band energies (8 atoms, 32 k-points, bands at 20 k-points): 9 s on 4 vCPUs (AMD EPYC).", "r²SCAN+SOC single point with band energies (8 atoms, 32 k-points, with a search for the band edges over many further k-points): 26 s on 16 vCPUs (Intel Xeon).", "Together these used 87 vCPU-minutes."]}}